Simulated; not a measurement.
{"formula": "OsSbSe", "space_group": "P2_1/c", "property": "point defect", "of": {"defect": "F on Se's site"}, "method": {"name": "r²SCAN supercell at one k-point, searched from several starting structures in PBEsol, corrected for its size, and set against HSE06's band edges", "program": "VASP 6.6.1, with our DFT code for the band edges and the permittivity, and pydefect 0.10.1 for the correction"}, "notes": ["Charges from +1 to −3 were calculated, in a supercell of 48 atoms whose images lie 9.5 Å apart. There, at one mean-value k-point, away from Γ, VASP relaxed 21 defect structures with PBEsol, and then, with r²SCAN, the best at each charge that the defect held. A relaxation stops, often at its first step in the second functional, once it is predicted to gain under 4 meV more in the first or 8 meV in the second, and that gain is counted. One that runs out of steps may have up to 50 meV left. The size correction (after Kumagai and Oba) uses a static permittivity of 24 to 26 by axis.", "F₂ is taken as no richer than at 1000 K and 1 bar, and all else is at 0 K.", "The remaining notes are on the crystal's structure and ground state.", "The gap in r²SCAN is typically 20 to 30% too narrow, by our tests.", "With spin–orbit coupling a gap in r²SCAN is usually too narrow, so it needn't be nearer the real one than the gap without."], "caution": "Some of these results are doubtful; see the notes after them.", "structure": {"cell": {"a": 6.414, "b": 6.338, "c": 6.454, "beta": 112.8}, "sites": [["Os", "4e", 0.2131, 0.0053, 0.2001], ["Sb", "4e", 0.3553, 0.635, 0.121], ["Se", "4e", 0.1502, 0.1331, 0.8175]], "relaxed_in": "r²SCAN", "starting_structure": "a calculated one from the Materials Project"}, "values": {"host_band_gap_eV": 1.79, "stable_charges": null, "transition_levels": [{"charges": "+1/0", "above_valence_band_eV": 0.83, "below_conduction_band_eV": 0.96}, {"charges": "0/-1", "above_valence_band_eV": 0.89, "below_conduction_band_eV": 0.9}, {"charges": "-1/-3", "above_valence_band_eV": null, "below_conduction_band_eV": null}], "formation_energy_with_fermi_level_at_valence_band_top_eV": {"+1": 2.38, "0": 3.21, "-1": 4.1, "-2": 5.76, "-3": 7.19}, "formation_energy_with_fermi_level_in_mid_gap_eV": 3.2, "growth_for_these_energies": {"favours_the_defect": "most", "chemical_potentials_from_elements_at_0_K_eV": {"F": -3.28, "Se": -0.63}, "in_equilibrium_with": ["elemental Os", "solid OsSb₂ from the Materials Project", "solid SbF₃ from the Materials Project"]}, "unpaired_electrons": {"+1": 0, "0": 1, "-1": 0, "-3": 0}, "capture_of_a_carrier": {"charge_before": 0, "captures": "electron", "zero_phonon_line_eV": 0.9, "relaxation_energy_eV": 0.24, "mean_phonon_energy_meV": 22, "huang_rhys_factor": null, "classical_barrier_to_nonradiative_capture_eV": null, "emission_peak_if_radiative_eV": 0.66, "emission_width_at_300_K_eV": 0.27}}, "ground_state": {"method": "r²SCAN", "program": "our DFT code", "energy_above_hull_meV_per_atom": 0, "magnetic_order": "none"}, "notes_on_the_results": {"notes": ["Aligned by the mean electrostatic potential, HSE06's valence-band top lies 0.37 eV below r²SCAN's, and its conduction-band bottom 0.18 eV above r²SCAN's, whose gap is 1.24 eV with the supercell's settings. These values leave out spin–orbit coupling, which narrows the ground state's gap by 0.12 eV. Unless it is said below, a deep level stays put while those edges move, so its depth changes by that edge's shift.", "At a charge of +1, it has 2 Os at 2.20 to 2.27 Å, where Se had 3 Os at 2.45 to 2.50 Å and 1 Sb at 2.74 Å (of which 1 Os is now 2.81 Å away and 1 Sb is now 3.01 Å away), and lies 0.3 Å off the site. At a charge of 0, with one unpaired electron and 74% of the atoms' spin on two Os, it has 1 Sb at 2.27 Å and 2 Os at 2.60 to 2.69 Å, where Se had 3 Os at 2.45 to 2.50 Å and 1 Sb at 2.74 Å (of which 1 Os is now 2.91 Å away), and lies 0.4 Å off the site. At a charge of −1, it has 1 Sb at 2.17 Å and 1 Os at 2.47 Å, where Se had 3 Os at 2.45 to 2.50 Å and 1 Sb at 2.74 Å (of which 2 Os are now 3.01 to 3.14 Å away), and lies 0.6 Å off the site. At a charge of −3, it has 2 Os at 2.26 to 2.52 Å, where Se had 3 Os at 2.45 to 2.50 Å and 1 Sb at 2.74 Å (of which 1 Os is now 2.77 Å away and 1 Sb is now 2.96 Å away), and lies 0.6 Å off the site.", "At a charge of 0 the defect can capture an electron from the conduction-band bottom, which frees 0.90 eV. The atoms then move, by 2.8 amu^½ Å in mass-weighted distance, and give 0.24 eV to phonons, so the emission peaks at 0.66 eV. Of that relaxation, 0.04 eV is the correction for the cell's size, mostly for the ions' polarisation beyond it. The motion and its forces are only those within the cell. By the forces that set off that motion, the phonons' mean energy is 22 meV. That makes the band 0.17 eV wide at half its height in the cold, and 0.27 eV at 300 K. The classical barrier to capture and the Huang–Rhys factor are too sensitive to the small forces that were left on the initial structure to be given. Any error in HSE06's gap passes into these energies. Stiff modes rule the phonons' mean energy, so a Huang–Rhys factor made from it would be a lower bound. In our tests in GaN, this method's emission peaks were 0.15 to 0.9 eV too low.", "This method gives each carrier all of its band edge's move from r²SCAN to HSE06, or none of it, though a carrier may really take a part. Carriers in a wide orbital are given all of it, which raises the calculated state by 0.2 eV at a charge of −2, and may be too much. That leaves the list of stable charges and the level (−1/−3) unsettled.", "These numbers aren't settled, and are only for information. The charges that came out stable are +1, 0, −1 and −3. Counted from the valence-band top, the runs put the level (−1/−3) at 1.55 eV.", "The charge 0 is stable by only 0.03 eV, which is within this method's error, so it may not be stable at all. Only the nearest neighbours are listed, so longer bonds may be left out."], "on_the_method": {"known_error": "Twenty donors' levels were 0.15 eV from measured ones on average, but the seven deeper than 0.1 eV were 0.4 off and the worst 1.4; formation energies were 0.5 eV off for Schottky and Frenkel pairs, nearly all in halides, and a like calculation of neutral oxygen vacancies was 0.8 eV off."}}, "run_times": {"this_property": ["Our DFT code, r²SCAN single point (12 atoms, 40 k-points): 10 s on 4 vCPUs (Intel Xeon).", "Our DFT code, HSE06 single point with band energies (12 atoms, 72 k-points, bands at 7 k-points): 4.8 min on 16 vCPUs (Intel Xeon).", "Our DFT code, r²SCAN single point with band energies (12 atoms, 80 k-points, bands at 4 k-points): 17 s on 4 vCPUs (Intel Xeon).", "Our DFT code, r²SCAN DFPT Γ-point phonons, permittivity and Born charges with their ground state (12 atoms, 96 k-points, further k-points of its own for the field's response): 1.8 min on 16 vCPUs (Intel Xeon).", "pydefect, finite-size charge corrections, 24 runs: 2 to 3 s each on 4 vCPUs (AMD EPYC), summing to 56 s.", "Its runs, timed or not, include those on the perfect crystal, and any on an element, but not those behind its hull of competing phases."]}}